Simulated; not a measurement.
{"material": "amorphous Ta₄₃Zr₂₇Bi₂₄Ga₆ oxide", "family": "optical oxide films and glasses", "design": {"base": "Ta", "second": "Bi", "second_percent": 24, "third": "Zr", "third_percent": 27, "fourth": "Ga", "fourth_percent": 6}, "nominal_atomic_percent": {"Bi": 7.83, "Ga": 1.96, "O": 67.37, "Ta": 14.03, "Zr": 8.81}, "method": "One cell of this glass, which learned potentials quenched from the melt and DFT then relaxed. One cell's values scatter about the glass's. Springs kept the hot anions from pairing. So fast a quench leaves more disorder than a real glass has, and the composition may really crystallise or unmix. VASP then calculated the cells in r²SCAN+rVV10 at one k-point, without spin. A cell counts as relaxed if no force is over 0.15 eV/Å. A learned potential proposes how the ions follow a strain or a field, and directions in which it slides are pinned. That can leave one cell's modulus a fifth too high. The moduli are Voigt's averages, an upper bound. Neighbours are counted within 1.32 times the cation's usual distance to its three nearest anions, and their means are over the cations. The mean bond length averages each kind of bond's median. The formation energy is from the elements' crystals and molecules, whose runs had their own cutoff and k-meshes, with no correction. The electrons' responses are plain r²SCAN's. ε∞ and the Born charges are from our DFT code, by perturbation theory on a 3×3×3 mesh, and the ions' part of κ from its r²SCAN+rVV10 forces at one k-point. For the charges and the ions' part, our DFT code first relaxed each cell's atoms and volume again, in r²SCAN+rVV10. ε∞, the other values and any relaxed structure shown are of the cells as VASP had relaxed them. The spectrum is VASP's, of independent electrons on a 2×2×2 mesh, with the empty bands raised by HSE06's shift. Tauc's line is fitted where α is 30,000 to 200,000 per cm, and no gap is given where it ends well below the cells' lowest transitions. The index is at 633 nm, from our DFT code's ε∞, with that spectrum's dispersion.", "check_against_measurements": {"summary": "Against measurements on dense films and bulk glasses of oxides and oxynitrides, this method's mean error, and its root-mean-square error in a change, were: density 1% low and 5% (45 cases); Young's modulus 18% low and 21% (29 cases); index 1% high and 3% (34 cases); dielectric constant κ 3% low and 37% (76 cases); Tauc gap 13% low and 23% (31 cases, and 1 with no value). Over amorphous materials of all sorts, they were 1% high and 2% for 50 bond lengths, and 1% high and 13% for 53 coordination numbers. No formation energy or thermal conductivity was compared. Those cases had ε∞, the Born charges and the forces from VASP, so the index and κ with our DFT code's haven't been compared with measurements.", "properties": {"density": {"bar": "met", "least_change_taken_as_resolved": "12%"}, "Young's modulus": {"bar": "missed, with an error in a change of 21% (23% among films), against a bar of 11% and 64% for predicting no change", "least_change_taken_as_resolved": "26%"}, "refractive index": {"bar": "missed, with an error in a change of 4.1% among films, against a bar of 3.5% and 19% for predicting no change", "least_change_taken_as_resolved": "7%"}, "dielectric constant κ": {"bar": "missed, with an error in a change of 37% (45% among films), against a bar of 15% and 90% for predicting no change", "least_change_taken_as_resolved": "57%"}, "Tauc gap": {"bar": "missed, with an error in a change of 23%, against a bar of 9% and 39% for predicting no change", "least_change_taken_as_resolved": "26%"}, "mean bond length": {"bar": "missed, with an error in a change of 2.7% among films, against a bar of 2% and 22% for predicting no change", "least_change_taken_as_resolved": "4%"}, "mean coordination number": {"bar": "missed, with an error in a change of 13% (15% among films), against a bar of 10% and 69% for predicting no change", "least_change_taken_as_resolved": "17%"}}}, "atoms_in_the_cell": {"Bi": 8, "Ga": 2, "O": 68, "Ta": 14, "Zr": 9}, "density_g_per_cm3": 7.442, "youngs_modulus_gpa": 93.635, "mean_coordination": 5.909, "mean_bond_length_angstrom": 2.105, "formation_energy_ev_per_atom": -2.828, "static_dielectric_constant": 19.859, "refractive_index": 2.196, "tauc_gap_ev": 4.247, "bulk_modulus_gpa": 68.959, "shear_modulus_gpa": 36.757, "electronic_dielectric_constant": 4.61, "hse06_gap_between_levels_at_gamma_ev": 4.428, "failures": [], "structure_from_the_learned_potential": {"cubic_cell_side_angstrom": 11.301, "positions_angstrom": {"Bi": [[10.817, 9.568, 2.088], [0.139, 7.404, 5.492], [3.079, 5.736, 3.379], [0.349, 4.416, 9.01], [9.278, 3.894, 0.599], [10.651, 9.365, 8.295], [0.699, 2.662, 3.336], [6.523, 11.063, 2.501]], "Ga": [[9.04, 6.838, 3.714], [2.657, 9.757, 9.727]], "O": [[1.078, 8.866, 9.96], [7.196, 8.354, 9.996], [4.181, 10.073, 2.294], [7.784, 10.522, 6.596], [5.876, 6.585, 1.642], [0.937, 9.316, 6.19], [8.266, 6.236, 8.726], [9.747, 7.888, 6.746], [4.609, 6.697, 7.92], [9.053, 4.338, 7.195], [7.457, 2.943, 10.921], [1.255, 6.821, 7.523], [3.252, 8.807, 8.194], [4.225, 9.4, 10.583], [0.523, 11.019, 0.641], [5.701, 4.702, 9.287], [2.189, 0.278, 9.814], [5.381, 0.898, 5.997], [3.451, 3.673, 8.428], [1.383, 1.484, 4.959], [6.619, 4.962, 7.006], [2.5, 1.743, 1.191], [0.346, 4.443, 4.393], [6.854, 2.273, 8.632], [9.571, 5.734, 5.194], [6.113, 3.928, 1.846], [2.877, 3.057, 3.575], [3.306, 5.461, 6.354], [7.145, 4.065, 4.428], [10.156, 6.016, 0.094], [1.427, 9.633, 3.532], [8.357, 5.719, 2.526], [6.478, 9.373, 1.02], [7.553, 5.479, 11.028], [4.823, 3.291, 6.0], [9.963, 2.366, 4.847], [4.611, 3.083, 11.069], [7.651, 1.341, 3.801], [9.302, 10.335, 9.695], [9.029, 8.46, 0.449], [8.371, 11.158, 1.202], [6.825, 7.934, 7.083], [3.023, 10.948, 4.9], [6.807, 0.042, 10.124], [9.64, 3.804, 9.798], [5.303, 9.336, 4.706], [0.756, 7.909, 1.313], [11.074, 2.477, 0.638], [5.557, 10.052, 7.992], [3.716, 4.752, 1.542], [1.331, 2.567, 9.691], [1.589, 5.94, 10.532], [2.738, 1.309, 7.079], [10.274, 7.566, 9.516], [4.759, 6.952, 10.685], [7.787, 1.759, 6.302], [4.694, 1.182, 9.128], [7.528, 7.316, 4.73], [5.613, 1.187, 1.052], [10.696, 11.179, 3.843], [5.017, 5.678, 4.09], [3.524, 7.719, 2.582], [3.021, 7.901, 5.215], [8.101, 9.968, 4.214], [5.067, 1.862, 3.654], [10.666, 0.016, 6.347], [10.313, 8.065, 3.692], [0.349, 3.568, 7.025]], "Ta": [[6.516, 5.317, 2.986], [0.81, 10.901, 5.1], [10.332, 3.919, 5.772], [8.612, 7.011, 10.488], [0.428, 7.257, 10.923], [2.987, 1.867, 8.757], [8.006, 10.065, 11.037], [2.95, 7.304, 7.008], [6.556, 2.372, 4.977], [6.955, 9.069, 5.497], [3.379, 9.351, 3.814], [1.116, 1.317, 0.047], [6.03, 1.787, 10.558], [4.733, 4.7, 7.382]], "Zr": [[7.698, 4.125, 8.912], [3.533, 1.701, 5.166], [9.011, 0.363, 5.174], [8.152, 6.345, 6.69], [4.213, 2.73, 1.867], [5.377, 8.358, 8.925], [4.794, 8.329, 0.983], [5.359, 5.153, 11.295], [6.451, 0.472, 7.643]]}}, "structure_relaxed_by_dft": {"cubic_cell_side_angstrom": 11.175, "positions_angstrom": {"Bi": [[10.84, 9.373, 2.07], [0.16, 7.333, 5.308], [2.882, 5.676, 3.242], [0.249, 4.435, 8.865], [9.133, 3.836, 0.665], [10.688, 9.222, 8.173], [0.595, 2.505, 3.203], [6.501, 10.946, 2.523]], "Ga": [[8.754, 6.982, 3.722], [2.75, 9.683, 9.749]], "O": [[1.494, 8.616, 10.527], [7.129, 8.208, 9.954], [4.165, 9.971, 2.191], [7.875, 10.439, 6.74], [5.724, 6.506, 1.53], [1.162, 9.142, 6.182], [8.392, 6.143, 8.678], [9.744, 7.881, 6.719], [4.543, 6.705, 7.733], [9.033, 4.291, 7.097], [7.267, 2.889, 10.767], [1.164, 6.763, 7.458], [3.196, 8.752, 8.174], [4.463, 9.47, 10.375], [0.042, 11.153, 0.44], [5.589, 4.741, 9.151], [2.167, 0.283, 9.78], [5.368, 0.89, 5.858], [3.42, 3.621, 8.282], [1.357, 1.446, 4.94], [6.581, 4.942, 6.927], [2.4, 1.535, 1.254], [0.218, 4.411, 4.059], [6.636, 2.325, 8.486], [9.5, 5.792, 5.093], [5.964, 3.871, 1.746], [2.782, 3.006, 3.488], [3.183, 5.44, 6.286], [7.102, 4.077, 4.333], [10.014, 5.818, 0.184], [1.422, 9.465, 3.52], [8.147, 5.872, 2.483], [6.525, 9.244, 1.067], [7.444, 5.4, 10.881], [4.778, 3.289, 5.882], [9.912, 2.284, 4.868], [4.412, 2.954, 10.815], [7.655, 1.378, 3.744], [9.201, 10.097, 9.473], [9.039, 8.401, 0.491], [8.284, 11.132, 1.132], [6.883, 7.797, 7.26], [3.026, 10.83, 4.778], [6.756, 11.15, 9.845], [9.479, 3.648, 9.728], [5.187, 9.15, 4.648], [0.616, 7.337, 1.677], [11.146, 2.837, 0.688], [5.529, 9.79, 7.344], [3.559, 4.653, 1.416], [1.21, 2.519, 9.453], [1.552, 5.594, 10.462], [2.694, 1.219, 6.991], [10.389, 7.45, 9.589], [4.587, 6.926, 10.475], [7.706, 1.753, 6.265], [4.628, 1.001, 8.934], [7.348, 7.336, 4.894], [5.483, 1.12, 1.011], [10.597, 11.007, 3.837], [4.866, 5.625, 3.981], [3.439, 7.64, 2.43], [2.949, 7.7, 5.03], [7.818, 9.943, 4.359], [5.026, 1.877, 3.574], [10.614, 11.019, 6.372], [10.013, 8.246, 3.768], [0.512, 3.737, 6.765]], "Ta": [[6.36, 5.253, 2.916], [0.891, 10.738, 5.069], [10.268, 3.939, 5.618], [8.594, 6.908, 10.436], [0.561, 7.016, 11.012], [2.945, 1.834, 8.65], [7.972, 9.949, 10.892], [2.829, 7.313, 6.896], [6.509, 2.366, 4.892], [6.73, 9.079, 5.767], [3.437, 9.2, 3.738], [1.023, 1.407, 11.169], [5.888, 1.692, 10.407], [4.662, 4.699, 7.254]], "Zr": [[7.597, 4.095, 8.86], [3.481, 1.707, 5.086], [8.955, 0.329, 5.196], [8.132, 6.276, 6.656], [4.082, 2.638, 1.798], [5.362, 8.27, 8.774], [4.784, 8.28, 0.911], [5.17, 5.106, 11.122], [6.421, 0.511, 7.556]]}}, "run_times": ["r²SCAN response to a field in our DFT code, 8 runs (101 atoms): 39 to 47 s each on one H100.", "r²SCAN+rVV10 relaxation in our DFT code, 4 runs (101 atoms): 58 to 190 s each on 8 vCPUs (AMD EPYC, Intel Xeon).", "r²SCAN+rVV10 force constants in our DFT code, along moves proposed by the learned potential PET-MAD-S 1.6, 4 runs (101 atoms): 171 to 1,457 s each on 8 vCPUs (AMD EPYC, Intel Xeon)."]}